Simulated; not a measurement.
{"formula": "TiRh3", "space_group": "Pm-3m", "property": "Bader charges", "method": {"name": "r²SCAN, with Bader's analysis of the density", "program": "our DFT code", "known_error": "In our tests on over 100 crystals, our DFT code's and VASP's mean charges of an element differed by 0.01 e in the median, and by about 0.3 e at most, in perchlorates, where our DFT code's match a calculation with all the electrons."}, "notes": ["A Bader charge is not an oxidation state: in a salt it's usually smaller, and in an alloy it also counts how the atoms share the space.", "Our own script averages the atoms' charges, and gives any maximum of the density on a bond between two like atoms of a non-metal or metalloid to those atoms.", "Electrons between the atoms, as in an electride, count as an atom's unless the density has a maximum there."], "caution": "The crystal's structure or ground state is in some doubt; see the notes after the results.", "structure": {"cell": {"a": 3.821}, "sites": [["Ti", "1a", 0, 0, 0], ["Rh", "3c", 0, 0.5, 0.5]], "relaxed_in": "r²SCAN", "starting_structure": "a measured one from the Crystallography Open Database"}, "values": {"mean_charges_e": {"Ti": 1.56, "Rh": -0.52}, "mean_basin_volumes_Å3": {"Ti": 8.9, "Rh": 15.6}}, "ground_state": {"method": "r²SCAN", "program": "our DFT code", "energy_above_hull_meV_per_atom": 0, "magnetic_order": "none"}, "notes_on_the_results": {"notes": ["The remaining notes are on the crystal's structure and ground state.", "Learned potentials relaxed some other structures of this formula and put them higher, and DFT didn't calculate them, so one may still be lower."]}, "run_times": {"this_property": ["Our DFT code, r²SCAN single point with Bader charges (4 atoms, 3,456 k-points): 16 s on 4 vCPUs (Intel Xeon)."]}}